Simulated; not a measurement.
{"film": "amorphous In–Zn oxide (In:Zn = 1:3)", "defect": "one added H", "method": "Plane-wave PAW DFT in VASP 6.6.1, with the potentials In_d, Ga_d_GW, Zn, O and H, at 450 eV, in a periodic amorphous cell of about 72 metal atoms, made self-consistent at the one k-point (¼, ¼, ¼). Each run begins with a rough one in PBEsol, which in a charged cell gives a BRMIX warning, as it starts from neutral atoms. Every run is a single point at a structure that r²SCAN relaxed in our DFT code, in a cell that a learned potential had quenched. A defect's structure is a minimum from a search about one site. It needn't be the lowest there, nor its charge the stable one. The cell has one defect for about 100 O, and a uniform background cancels any charge. Its O are matched to the perfect film's by the least movement, which also names any vacant site, and a distance from the defect is from the nearest of that site and its H. r²SCAN and LAK are meta-GGAs, and HSE06 is a screened hybrid. A shift is a core electron's binding energy, as XPS sees it, less its element's mean in the perfect cell. An initial-state shift has no hole, and is that of the depth of r²SCAN's 1s level, for the metals too. A shift with the hole comes from the cost in total energy of taking an electron from one atom's O 1s, In 3d, Ga 2p or Zn 2p shell and out of the cell, while the valence electrons relax, without spin, and the atoms and the other core electrons are held. That cost less the 1s level's depth is set against its mean over eight O, or two atoms of that metal, drawn at random from the perfect cell, and the difference is added to the initial-state shift. A defect's cell is aligned with the perfect one on the levels of the half of the atoms that lie furthest from the defect. The atoms described are any hydroxyl's O, the nearest metal to any H on metal and, where electrons are trapped, the nearby metal or pair of metals whose spheres gain most s electrons in r²SCAN. Beside an H, those must also match the metals that hold the electrons in our DFT code. If that leaves no O or no metal, the most changed one is added, which is that within 4 Å whose 1s level the defect moves most, up or down. In, Ga and Zn count as bonded to O within 2.65, 2.35 and 2.5 Å, and to H within 2.45, 2.2 and 2.25, and H to O within 1.3.", "film's_making": "The film is modelled by 7 cubic, periodic and stoichiometric cells of 153 atoms, with no surface and no hydrogen of their own. A learned potential cooled each from a melt, at 30 K/ps from 1,900 to 700 K, at no pressure. Most compositions were cooled more slowly, but those like this one then tend to crystallise. 3 more of this film's cells were dropped for beginning to crystallise. r²SCAN relaxed the cells to zero pressure, though a cube keeps a shear stress of about 1 GPa, and aged them: it put a vacancy (neutral, and +2) or a proton at each O, or a hydride beside each metal atom, relaxed, undid that and relaxed again, and kept any form that was over 0.04 eV lower with no O–O or metal–metal bond. A wider search can still find lower ones. A sputtered or ALD film isn't made so, and its structure may differ.", "known_errors": "An initial-state shift can have the wrong sign beside a defect: in our first 450 or so defects, r²SCAN's hole added 0.4 to 1.0 eV at a hydroxyl, and took 0.3 to 1.0 eV from a metal with trapped electrons, 0.2 ± 0.1 from a hydride's metal and 0.1 ± 0.2 from an O beside a vacancy. Beside a charged defect that was alone, with no free carriers, the shifts would be roughly 0.2 eV higher for each positive charge and lower for each negative one, which can be 100% of them, and that isn't added. The few drawn atoms leave the zero of the shifts with a hole unsure by about 0.04 eV, or 8% of a shift of 0.5 eV. In five defects' cells, a cutoff of 600 eV or four k-points moved r²SCAN's shifts by at most 0.01 eV, or 2% of their mean size. Between gases, such shifts were within about 5% of those of PySCF with all electrons, though each metal had only two or three gases. No larger cell was tried, and no second code has repeated a film.", "lab_check": "Against hydroxyls' measured O 1s shifts in eight crystalline hydroxides and oxyhydroxides, r²SCAN's were 14% (0.16 eV) off on average, mostly too small, which passes our bar of 25%. LAK's and HSE06's were 12% off. In amorphous InGaZnO₄, ZnGa₂O₄ and ZnAl₂O₄, seven separations of O 1s from a metal's line, less the same in that metal's own oxide, were 92% (0.23 eV) off in r²SCAN, which misses that bar, though the sources themselves scatter by 0.1 to 0.3 eV. The shifts of metal–metal bonds in GaSe and InSe had the right sign and were 33% too small, but are too few for a test. No shift at a vacancy or a hydride was checked.", "series": "XPS shifts: added H atoms in amorphous In–Zn oxide (In:Zn = 1:3)", "cell": {"name": "cell 5, site 138", "atoms_with_no_defect": "In18 Zn54 O81", "side_Å": 12.4, "film's_density_g/cm³": 6.03}, "charge": "−1", "hydrogen_is": "H on metal", "atoms_within_4_Å_of_the_defect_or_described_below,_by_their_numbers_in_this_cell,_xyz_in_Å": "H 153: 0.00 0.00 0.00; Zn 31: 0.50 -1.31 0.88; Zn 57: -1.57 0.80 -0.12; O 91: -0.26 2.36 -0.19; Zn 34: -1.38 -1.64 -1.16; O 116: 0.44 -2.33 -1.00; O 140: -1.59 0.17 -2.11; O 105: -2.30 -1.17 0.61; O 149: 2.42 -1.01 0.99; O 107: -0.22 -0.85 2.69; Zn 55: 2.78 -0.31 -1.04; O 138: 1.81 1.16 -2.28; O 124: -2.21 1.50 1.70; Zn 66: -2.05 -0.25 2.55; O 148: 2.97 1.43 -0.10; Zn 64: 2.81 0.78 1.71; Zn 44: -0.80 2.86 1.62; In 1: -0.03 1.20 -3.25; In 12: 1.72 2.95 -0.73; O 79: -0.01 -3.31 1.58; Zn 41: -1.97 -3.16 1.40", "about_this_form": ["In r²SCAN this form's highest filled level lies over the conduction edge or within 0.3 eV of it, so in a larger cell the band may take its electrons.", "This form came from a search for H on metal, which usually isn't the lowest at this charge: in r²SCAN a hydroxyl beside a metal–metal bond is often lower."], "atoms": [{"line": "O 1s of atom 116", "is": "the most changed O within 4 Å", "neighbours_(and_how_many_O_each_metal_has)": "Zn at 1.95 Å (4 O), Zn at 1.97 Å (4 O), Zn at 2.14 Å (4 O), In at 2.19 Å (5 O)", "from_the_defect_Å": 2.58, "in_the_perfect_film": "Zn at 1.96 Å (4 O), Zn at 2.00 Å (4 O), Zn at 2.03 Å (4 O), In at 2.30 Å (5 O)", "moved_from_there_Å": 0.15, "initial-state_shift_in_r²SCAN_eV": -0.56, "of_which_the_change_from_the_perfect_film_eV": -0.45, "shift_with_the_hole_eV": {"r²SCAN": -0.66, "LAK": -0.69, "HSE06": -0.68}}, {"line": "Zn 2p of atom 31", "is": "the nearest metal to an H on metal", "neighbours": "O at 1.95, 2.00, 2.14 and 2.19 Å; H at 1.65 Å; nearest metal Zn at 2.79 Å", "from_the_defect_Å": 1.65, "in_the_perfect_film": "O at 1.93, 1.94, 2.00 and 2.08 Å; nearest metal Zn at 2.90 Å", "moved_from_there_Å": 0.21, "initial-state_shift_in_r²SCAN_eV": -0.49, "of_which_the_change_from_the_perfect_film_eV": -0.31, "shift_with_the_hole_eV": {"r²SCAN": -0.73, "LAK": -0.81, "HSE06": -0.79}}], "other_atoms_within_4_Å": {"columns": "the atom (and its neighbours), its distance from the defect in Å, its initial-state shift in r²SCAN, and the change in that from the perfect film, in eV", "rows": ["Zn 57 (5 O and 1 H, was 5 O) 1.77 -0.07 0.12", "O 91 (In2Zn2) 2.38 -0.25 -0.21", "Zn 34 (4 O) 2.44 0.02 0.08", "O 140 (In2Zn2) 2.65 0.07 0.02", "O 105 (Zn5, was Zn4) 2.65 -0.32 -0.14", "O 149 (Zn4) 2.80 -0.40 -0.15", "O 107 (InZn3) 2.83 -0.55 -0.28", "Zn 55 (4 O) 2.99 0.18 -0.02", "O 138 (In3Zn) 3.13 0.04 -0.01", "O 124 (Zn4) 3.17 -0.15 0.10", "Zn 66 (4 O) 3.29 -0.09 -0.05", "O 148 (In2Zn2) 3.30 -0.26 -0.01", "Zn 64 (4 O) 3.38 -0.15 -0.03", "Zn 44 (4 O) 3.38 0.31 0.03", "In 1 (5 O) 3.46 0.03 0.05", "In 12 (6 O) 3.49 -0.04 -0.03", "O 79 (In2Zn2) 3.67 -0.27 -0.27", "Zn 41 (4 O) 3.98 -0.18 -0.21"]}, "initial-state_shifts_in_r²SCAN_of_the_cell's_81_O": {"mean_change_from_the_perfect_film_of_the_10_within_4_Å_eV": -0.14, "greatest_eV": {"here": 0.92, "at_the_same_sites_in_the_perfect_film": 0.92}, "number_over_+0.8_eV": {"here": 1, "at_the_same_sites_in_the_perfect_film": 1}}, "rough_addition_to_the_shifts_beside_the_defect_if_it_were_alone,_with_no_background_or_free_carriers,_as_a_point_charge_in_the_film's_calculated_static_permittivity_eV": -0.2, "mean_seconds_for_one_hole_on_16_vCPUs,_with_the_last_two_starting_from_r²SCAN's_orbitals": {"the start in PBEsol": 198, "r²SCAN": 294, "LAK": 457, "HSE06": 2034}, "run_times": ["r²SCAN ground state, with core levels and field gradients, in VASP, 2 runs (153 to 154 atoms): 469 to 571 s each on 16 vCPUs (AMD EPYC).", "single points with a core hole in r²SCAN, then LAK, then HSE06, in VASP, 2 runs (154 atoms): 2,979 to 2,991 s each on 16 vCPUs (AMD EPYC, Intel Xeon).", "LAK ground state, with core levels and field gradients, in VASP (154 atoms): 474 s on 16 vCPUs (Intel Xeon).", "HSE06 ground state, with core levels and field gradients, in VASP (154 atoms): 2,306 s on 16 vCPUs (AMD EPYC)."]}